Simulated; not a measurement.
{"formula": "Sr3Ga3SbSi2O14", "space_group": "P321", "property": "point defect", "of": {"defect": "F on O's site", "site": ["O", "2d", "1/3", "2/3", 0.7812]}, "method": {"name": "HSE06 supercell at one k-point, with the atoms held where r²SCAN left them after a search in PBEsol, and corrected for its size", "program": "VASP 6.6.1, with our DFT code for the band gap and the permittivities, and pydefect 0.10.1 for the correction"}, "notes": ["Charges from +1 to −1 were calculated, in a supercell of 69 atoms whose images lie 9.7 Å apart. There, at one mean-value k-point, away from Γ, VASP relaxed twelve defect structures with PBEsol, and then, with r²SCAN, the best at each charge that the defect held. A relaxation stops, often at its first step in the second functional, once it is predicted to gain under 4 meV more in the first or 8 meV in the second, and that gain is counted. One that runs out of steps may have up to 50 meV left. The size correction (after Kumagai and Oba) uses a static permittivity of 10.7 to 16.2 by axis. Of three sites it is on the one that is lowest at a charge of +1, by 0.31 and 0.44 eV in PBEsol. Its other charges were started only there, and on another site its levels may differ.", "VASP then ran HSE06 on three of the defect's structures and on the perfect cell, with the atoms held. Those are the states that were stable in r²SCAN or might become so, and the hybrid hasn't tested any other charge. The valence-band top is the perfect cell's highest level, moved by r²SCAN's step from its k-point to the true top, and the gap of 5.5 eV is HSE06's by our DFT code. These values leave out spin–orbit coupling, which hardly changes the ground state's gap.", "Only the nearest neighbours are listed, so longer bonds may be left out.", "The remaining notes are on the crystal's structure and ground state.", "The gap in r²SCAN is typically 20 to 30% too narrow, by our tests."], "caution": "Some of these results are doubtful; see the notes after them.", "structure": {"cell": {"a": 8.286, "c": 5.091}, "sites": [["Sr", "3e", 0.4324, 0, 0], ["Ga", "3f", 0.7493, 0, 0.5], ["Sb", "1a", 0, 0, 0], ["Si", "2d", "1/3", "2/3", 0.4674], ["O", "2d", "1/3", "2/3", 0.7812], ["O", "6g", 0.094, 0.2223, 0.7711], ["O", "6g", 0.1681, 0.6952, 0.3348]], "relaxed_in": "r²SCAN", "starting_structure": "a calculated one from the Materials Cloud three-dimensional crystals database, as copied in the data set Massive Atomic Diversity"}, "values": {"host_band_gap_eV": 5.51, "stable_charges": null, "transition_levels": [{"charges": "+1/-1", "above_valence_band_eV": null, "below_conduction_band_eV": null}]}, "ground_state": {"method": "r²SCAN", "program": "our DFT code", "energy_above_hull_meV_per_atom": 0, "magnetic_order": "none"}, "notes_on_the_results": {"notes": ["As the Fermi level rises through the gap, the defect's charge seems to go from +1 to −1. (+1/−1) isn't settled: at a charge of 0, the study in r²SCAN, with self-interaction taken out, traps its electron, and the hybrid binds it less than that study does, and by under 0.6 eV if at all, on a structure from that study. Whatever that state's energy, the charges +1 and −1 cross 4.98 eV above the valence-band top and 0.53 eV below the conduction-band bottom, so the donor level is at least that deep. The charge of −1 may not be stable at all, since the state at a charge of 0 may lie lower.", "Counting from the valence-band top, the study from r²SCAN's energies, in the same gap, has (+1/0) at 4.82 eV; (0/−1) at 4.96 eV. That study's energy at a charge of 0 isn't plain r²SCAN's, whose self-interaction tends to spread a carrier. The trapped electron's energy is taken from its orbital, as calculated in the same structure without that carrier. Not all of that study's levels are settled.", "At a charge of +1, it has 1 Si at 1.66 Å, where O had 1 Si at 1.60 Å. At a charge of −1, it has 1 Si at 1.66 Å, where O had 1 Si at 1.60 Å, and one O atom has moved 1.0 Å towards the defect's site.", "With self-interaction taken out, the study in r²SCAN traps an electron 0.70 eV from the conduction-band bottom, at a charge of 0. Methods can differ by half an eV or more on such a carrier, even on one structure.", "These further numbers aren't settled. A state at a charge of 0 isn't counted, since a carrier is bound less than in r²SCAN with its self-interaction taken out. If it is counted, then by HSE06's own states, at +1, 0 and −1, (+1/0) lies 0.03 eV inside the conduction band.", "HSE06 often makes so wide a gap too narrow, by a few tenths of an eV or, in the widest, by over 2 eV, so levels may lie further from one edge or both than is given, and one just inside the true gap may be missed."], "on_the_method": {"known_error": "Twenty donors' levels were 0.13 eV from measured ones on average, but the eight deeper than 0.1 eV were 0.3 off and the worst 1.2."}}, "run_times": {"this_property": ["Our DFT code, r²SCAN single point (23 atoms, 36 k-points): 17 s on 4 vCPUs (AMD EPYC).", "Our DFT code, HSE06 single point with band energies (23 atoms, 36 k-points, bands at 2 k-points): 90 s on 16 vCPUs (AMD EPYC).", "Our DFT code, r²SCAN single point with band energies (23 atoms, 72 k-points, bands at 4 k-points): 17 s on 4 vCPUs (AMD EPYC).", "Our DFT code, r²SCAN DFPT Γ-point phonons, permittivity and Born charges with their ground state (23 atoms, 36 k-points, further k-points of its own for the field's response): 61 s on 16 vCPUs (AMD EPYC).", "pydefect, finite-size charge corrections, 16 runs: 2 to 3 s each on 4 vCPUs, summing to 35 s.", "Its runs, timed or not, include those on the perfect crystal, and the semilocal search for the defect's structures."]}}